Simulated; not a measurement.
{"formula": "Cs5N2I4", "space_group": "P2/m", "property": "Bader charges", "method": {"name": "r²SCAN+rVV10, with Bader's analysis of the density", "program": "our DFT code", "known_error": "In our tests on over 100 crystals, our DFT code's and VASP's mean charges of an element differed by 0.01 e in the median, and by about 0.3 e at most, in perchlorates, where our DFT code's match a calculation with all the electrons."}, "notes": ["A Bader charge is not an oxidation state: in a salt it's usually smaller, and in an alloy it also counts how the atoms share the space.", "Our own script averages the atoms' charges, and gives any maximum of the density on a bond between two like atoms of a non-metal or metalloid to those atoms.", "The values leave out spin–orbit coupling.", "The remaining notes are on the crystal's structure and ground state.", "r²SCAN+rVV10 can choose the wrong magnetic order, or give one to a crystal that really has none."], "caution": "The crystal's structure or ground state is in some doubt; see the notes after the results.", "values": {"mean_charges_e": {"Cs": 0.8, "N": -0.39, "I": -0.81}, "mean_basin_volumes_Å3": {"Cs": 39.5, "N": 19.5, "I": 55.9}}, "structure": {"cell": {"a": 9.97, "b": 4.62, "c": 10.325, "beta": 91.71}, "sites": [["Cs", "1a", 0, 0, 0], ["Cs", "2m", 0.2004, 0, 0.4069], ["Cs", "2m", 0.3907, 0, 0.8263], ["N", "2m", 0.4834, 0, 0.5535], ["I", "2n", 0.105, 0.5, 0.7021], ["I", "2n", 0.2996, 0.5, 0.1173]], "relaxed_in": "r²SCAN+rVV10", "starting_structure": "a calculated one from the Alexandria database"}, "ground_state": {"method": "r²SCAN+rVV10", "program": "our DFT code", "energy_above_hull_meV_per_atom": 32, "magnetic_order": "ferromagnetic", "kind_of_order_is_decided_in_this_method": false}, "notes_on_the_results": {"notes": ["The basins leave out 3% of the cell, where the density is under 0.001 electrons per bohr³.", "The remaining notes are on the crystal's structure and ground state.", "The magnetic order is undecided, since a rougher run with opposed spins, which are slight within the atomic spheres, ended near or below parallel spins and wasn't followed up.", "Where a spin is spread over several atoms, as here, the gap in r²SCAN+rVV10 was typically about half of HSE06's in our tests."]}, "run_times": {"this_property": ["Our DFT code, r²SCAN+rVV10 single point with Bader charges (11 atoms, 84 k-points, spin-polarised): 37 s on 16 vCPUs (Intel Xeon)."]}}